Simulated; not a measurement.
{"formula": "La2NiSnO6", "space_group": "R-3", "property": "Bader charges", "method": {"name": "r²SCAN+U (U = 2.4 eV on Ni), with Bader's analysis of the density", "program": "our DFT code", "known_error": "In our tests on over 100 crystals, our DFT code's and VASP's mean charges of an element differed by 0.01 e in the median, and by about 0.3 e at most, in perchlorates, where our DFT code's match a calculation with all the electrons."}, "notes": ["A Bader charge is not an oxidation state: in a salt it's usually smaller, and in an alloy it also counts how the atoms share the space.", "Our own script averages the atoms' charges, and gives any maximum of the density on a bond between two like atoms of a non-metal or metalloid to those atoms.", "The values leave out spin–orbit coupling.", "The remaining notes are on the crystal's structure and ground state.", "In our tests on oxides of divalent Mn or Ni, the gap in r²SCAN with a U was mostly too narrow, by up to 1.8 eV.", "r²SCAN+U can choose the wrong magnetic order, or give one to a crystal that really has none."], "caution": "The crystal's structure or ground state is in some doubt; see the notes after the results.", "structure": {"cell": {"a": 5.72, "c": 13.615}, "sites": [["La", "6c", 0, 0, 0.249], ["Ni", "3a", 0, 0, 0], ["Sn", "3b", 0, 0, 0.5], ["O", "18f", 0.0032, 0.4174, 0.2503]], "relaxed_in": "r²SCAN+U (U = 2.4 eV on Ni)", "starting_structure": "a calculated one from the Alexandria database"}, "values": {"mean_charges_e": {"La": 2.15, "Ni": 1.34, "Sn": 2.52, "O": -1.36}, "mean_basin_volumes_Å3": {"La": 18.0, "Ni": 8.5, "Sn": 9.3, "O": 12.4}}, "ground_state": {"method": "r²SCAN+U", "program": "our DFT code", "energy_above_hull_meV_per_atom": 20, "magnetic_order": "antiferromagnetic"}, "notes_on_the_results": {"notes": ["The remaining notes are on the crystal's structure and ground state.", "Another structure of this formula, one from Alexandria in space group P2_1/c, lies 16 meV per atom below the crystal.", "In rougher runs, whose k-points may differ, another magnetic order lies only 0.4 meV per Ni above the one that is given, and has a gap in r²SCAN+U that is about 0.4 eV wider."]}, "run_times": {"this_property": ["Our DFT code, r²SCAN+U single point with Bader charges (20 atoms, 162 k-points, spin-polarised): 79 s on 16 vCPUs (AMD EPYC)."]}}